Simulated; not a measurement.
{"film": "amorphous In–Ga–Zn oxide (In:Ga:Zn = 10:1:1)", "atoms_in_a_cell": {"In": 60, "Ga": 6, "Zn": 6, "O": 105}, "method": "Plane-wave PAW calculations in our DFT code, on periodic amorphous cells of about 72 metal atoms, which a learned potential quenched and r²SCAN relaxed. The other methods are single points there, and the nuclei are at rest. DD-PBE0 has 1/ε∞ of exact exchange, and HISS is a double range-separated hybrid. DD-RSH-CAM has Thomas and Fermi's range here, counting the d shells, which isn't fitted to ε(q) as the published method's is. In the gaps that share is 0.25 and that range 1.27 Å⁻¹, while for ε∞ DD-PBE0's share is 1.11 over r²SCAN's ε∞ of the cell. The structures are from the one k-point (¼, ¼, ¼), and the levels and masses from a 2×2×2 mesh that includes Γ. Permittivities are by perturbation theory, with the field on a shifted 2×2×2 mesh. The middle of the smooth cutoff is at 540 eV, or 510 in the hybrids and 570 in TASK, and the ageing's trials were at 330.", "film's_making": "The film is modelled by 7 cubic, periodic and stoichiometric cells of 177 atoms, with no surface and no hydrogen of their own. A learned potential cooled each from a melt, at 30 K/ps from 1,900 to 700 K, at no pressure. Most compositions were cooled more slowly, but those like this one then tend to crystallise. 1 more of this film's cells was dropped for beginning to crystallise. r²SCAN relaxed the cells to zero pressure, though a cube keeps a shear stress of about 1 GPa, and aged them: it put a vacancy (neutral, and +2) or a proton at each O, or a hydride beside each metal atom, relaxed, undid that and relaxed again, and kept any form that was over 0.04 eV lower with no O–O or metal–metal bond. A wider search can still find lower ones. A sputtered or ALD film isn't made so, and its structure may differ.", "definitions": "The gap is from the highest filled level to the lowest empty one. The former is a localised tail state, so it isn't a Tauc gap. An edge's zero is the electrostatic potential within 0.5 Å of the O nuclei, less the free atom's, as a mean. It depends on the PAW datasets, so only changes between films in one method mean anything. Those aren't band offsets, since the zero moves with O's neighbours, as a core level does. The mass is the mean of three at the conduction band's minimum, with no carriers. The ions' part is harmonic and at fixed strain, and one soft mode can raise it greatly, so a film's is its cells' median. A metal atom is bonded to each O within 2.65 Å for In, 2.4 for Ga and 2.5 for Zn. The number of atoms that a state is spread over is the inverse of the sum of their shares' squares. Bragg strength is the mean of the three largest |⟨exp(ik·r)⟩|², and crystal-like atoms are counted by Steinhardt's q₆, each for the more ordered of the cations and the anions. A cell that passed 0.35 or 25% was dropped.", "known_errors": "In one cell of InGaZnO₄, Γ alone gave gaps within 0.05 eV (1.1%) of this mesh's in r²SCAN, TASK, HSE06, PBE0, DD-RSH-CAM and G₀W₀, and finer meshes raised r²SCAN's ε∞ by 0.4%. G₀W₀'s gap there, at Γ, was 21% wider from HSE06 than from r²SCAN. Before any ageing, eight cells of InGaZnO₄ that were three times as large had mean gaps at Γ 11 ± 4% narrower in r²SCAN and 7 ± 2% in HSE06 than eight of this size (with standard errors). So the gap isn't converged in size, probably since a larger cell holds a deeper tail state. In r²SCAN those cells were 1.3 ± 0.8% denser, and their mean bonds 0.1 to 0.2% longer. For ten cells drawn at random across the films, r²SCAN in VASP (at 600 eV, with its own PAW datasets) gave gaps at Γ 1.2 to 2.7% narrower than our DFT code's, and pressures of 0.8 to 1.1 GPa, which our DFT code's stiffnesses turn into 0.8 to 1.2% more volume. With harder datasets, at 750 eV and Γ alone, one of them had −0.6 GPa.", "lab_check": "Against measured films, r²SCAN's densities of InGaZnO₄, In₂O₃ and Ga₂O₃ were 2.3% off and the peaks of six bond lengths 0.9% (root mean squares), within our bars of 5 and 2%. Ten measured gaps, of eight compositions from In:Ga:Zn 1:0:1 to Ga₂O₃, were compared with the nearest of ours. On average HSE06's were 21% too narrow, which misses our bar of 15%, r²SCAN's 56%, TASK's 25% and those of G₀W₀ on r²SCAN 6%, while HISS's were 8% too wide, DD-PBE0's 9% and DD-RSH-CAM's 34%. A measured gap is an extrapolated onset, which leaves out the tail states that set these. HSE06's changes with composition were off by 18% of the measured changes (0.14 eV), within our bar of 50%. With no bar set, for InGaZnO₄ and Ga₂O₃ the root of DD-PBE0's ε∞ was 3 to 5% under the refractive index at 620 to 980 nm, and that ε∞ with the ions' part was 1 and 10% over the static permittivity. The masses and edges weren't checked.", "cell": 1, "structure_in_r²SCAN": {"cube's_side_Å": 13.3438, "positions_Å": ["In 10.553 9.740 10.189", "In 0.137 8.476 11.582", "In 9.284 8.832 2.804", "In 12.211 4.236 4.469", "In 3.861 2.849 6.871", "In 4.041 5.832 9.026", "In 6.945 5.627 6.967", "In 8.328 2.250 6.982", "In 2.777 11.024 12.625", "In 5.211 10.257 1.614", "In 3.386 3.877 0.578", "In 9.799 3.752 12.866", "In 1.868 8.262 6.990", "In 11.426 2.193 6.989", "In 11.118 6.055 1.705", "In 7.886 7.425 9.558", "In 10.465 5.570 7.334", "In 5.343 5.854 2.017", "In 3.295 8.727 3.765", "In 12.475 0.828 4.165", "In 5.416 8.499 7.814", "In 3.109 0.304 9.870", "In 8.557 5.462 3.846", "In 2.537 2.834 3.936", "In 2.918 9.083 9.985", "In 2.741 12.926 4.468", "In 6.649 2.969 1.149", "In 5.983 13.293 7.042", "In 13.319 4.535 12.513", "In 5.782 2.743 9.592", "In 0.305 11.010 9.275", "In 0.259 6.099 9.512", "In 6.289 2.841 4.341", "In 12.238 8.797 7.384", "In 1.328 0.802 7.219", "In 7.414 13.112 3.877", "In 5.781 5.377 12.032", "In 11.526 3.569 9.943", "In 0.077 11.244 5.377", "In 3.362 11.332 7.227", "In 4.019 5.735 5.385", "In 8.058 10.660 7.192", "In 5.594 8.693 11.662", "In 9.949 12.481 1.693", "In 11.484 11.962 12.218", "In 2.787 6.785 12.325", "In 5.654 11.703 10.142", "In 13.180 0.635 10.386", "In 12.713 8.292 3.768", "In 11.902 1.498 0.303", "In 1.694 6.015 3.398", "In 5.298 10.952 4.769", "In 9.724 2.536 3.039", "In 8.006 0.448 12.768", "In 13.226 11.730 2.061", "In 2.114 3.439 9.992", "In 4.734 0.208 1.800", "In 8.291 7.015 0.153", "In 8.040 10.447 12.846", "In 10.762 12.164 7.158", "Ga 1.750 8.947 1.257", "Ga 4.778 1.653 12.408", "Ga 11.154 9.296 0.458", "Ga 8.360 4.181 9.624", "Ga 9.506 8.194 5.779", "Ga 6.474 7.846 4.475", "Zn 10.722 6.337 10.975", "Zn 0.842 5.170 6.772", "Zn 8.571 12.111 9.969", "Zn 0.276 3.577 1.955", "Zn 1.540 1.276 12.906", "Zn 10.645 10.828 4.415", "O 7.026 12.042 8.411", "O 3.444 7.695 8.277", "O 5.020 3.778 2.141", "O 12.221 1.870 9.022", "O 13.159 0.099 12.508", "O 9.668 11.133 8.731", "O 4.828 1.259 10.663", "O 9.631 11.101 11.514", "O 1.206 12.956 9.036", "O 1.893 5.032 8.476", "O 2.158 4.201 2.313", "O 12.104 12.143 10.239", "O 11.685 8.121 1.740", "O 8.187 2.512 13.169", "O 10.542 7.702 7.243", "O 2.106 4.698 12.368", "O 3.535 8.993 1.667", "O 0.393 2.581 0.345", "O 4.097 11.809 0.745", "O 8.909 6.284 5.776", "O 6.011 0.927 0.220", "O 12.327 4.464 6.519", "O 12.963 1.121 6.234", "O 9.686 7.884 10.442", "O 11.005 2.365 4.704", "O 4.902 9.646 9.603", "O 12.598 6.477 11.502", "O 8.068 8.698 4.638", "O 12.459 9.144 9.480", "O 0.225 9.101 5.726", "O 7.164 1.170 5.561", "O 1.230 7.822 13.286", "O 9.292 8.978 0.480", "O 5.191 3.435 12.746", "O 4.098 3.988 9.987", "O 0.228 2.736 3.688", "O 6.083 6.665 8.693", "O 10.703 2.912 1.285", "O 4.406 3.539 4.871", "O 7.815 2.554 8.971", "O 11.552 5.544 9.146", "O 11.782 9.524 12.104", "O 4.452 12.679 5.752", "O 9.149 0.514 3.046", "O 0.253 7.071 7.590", "O 7.168 7.206 11.642", "O 12.842 5.125 1.102", "O 1.340 10.266 11.033", "O 9.053 6.851 2.221", "O 6.634 6.253 3.580", "O 6.778 4.377 10.523", "O 10.703 8.368 4.349", "O 12.553 10.399 3.544", "O 11.470 11.113 0.853", "O 4.367 12.583 8.534", "O 5.711 7.110 5.984", "O 3.223 0.978 3.028", "O 11.618 3.015 12.023", "O 12.996 6.133 3.842", "O 9.984 3.513 7.651", "O 1.663 7.410 10.502", "O 7.325 13.079 10.969", "O 2.747 7.499 5.357", "O 7.423 3.919 5.857", "O 8.535 5.652 8.479", "O 0.206 4.114 10.432", "O 10.266 0.206 13.073", "O 8.086 12.123 0.688", "O 1.716 12.244 6.296", "O 1.972 10.023 8.222", "O 3.751 12.087 11.143", "O 5.844 11.914 2.918", "O 3.588 9.096 12.108", "O 4.705 9.925 6.527", "O 7.561 8.780 7.887", "O 9.726 4.412 10.802", "O 6.468 9.175 0.359", "O 9.866 10.251 6.168", "O 10.049 5.843 13.141", "O 4.470 6.743 11.006", "O 9.404 10.880 2.976", "O 11.556 12.390 5.169", "O 10.499 4.774 3.352", "O 1.201 10.678 0.800", "O 6.909 10.260 11.129", "O 11.966 0.169 2.127", "O 6.274 1.331 2.875", "O 6.938 5.449 0.542", "O 5.451 9.114 3.625", "O 5.498 1.893 7.678", "O 3.807 6.455 3.350", "O 3.308 1.635 0.201", "O 4.196 5.941 0.294", "O 9.880 0.702 7.191", "O 1.318 8.146 2.898", "O 12.516 11.012 7.416", "O 2.000 4.789 5.211", "O 0.718 12.712 3.781", "O 2.586 2.009 8.408", "O 3.182 10.796 4.197", "O 1.708 1.552 10.972", "O 7.890 3.578 3.013", "O 7.124 11.749 5.573", "O 2.537 1.621 5.673", "O 4.654 4.829 7.204"], "greatest_shear_stress_from_being_held_cubic_GPa": 1.8}, "network_in_r²SCAN": {"percent_of_atoms_by_their_number_of_bonds": {"In": {"5": 50, "6": 48, "7": 2}, "Ga": {"4": 83, "5": 17}, "Zn": {"4": 67, "5": 33}, "O": {"3": 36, "4": 64}}, "bonds'_quartiles_Å": {"In–O": [2.118, 2.166, 2.218], "Ga–O": [1.83, 1.844, 1.873], "Zn–O": [1.928, 1.993, 2.138]}, "percent_of_linked_polyhedra_that_share": {"a corner": 68, "an edge": 32, "a face": 0}, "radius_of_a_cell's_widest_void_to_the_nuclei_Å": 2.8, "Bragg_strength": 0.16, "percent_of_crystal-like_atoms": 2, "mean_Bader_charges_e": {"In": 1.93, "Ga": 1.93, "Zn": 1.29, "O": -1.29}}, "edge_states_in_HSE06": {"highest_filled": {"atoms_that_it_is_spread_over": 11, "percent_on": {"In": 4, "Ga": 0, "Zn": 11, "O": 85}}, "lowest_empty": {"atoms_that_it_is_spread_over": 164, "percent_on": {"In": 42, "Ga": 3, "Zn": 3, "O": 52}}}, "warnings_on_these_values": ["permittivities: soft_polar_mode"], "values": {"gap, in eV": {"r²SCAN": 1.03, "TASK": 1.92, "HSE06": 2.08, "HISS": 2.98, "DD-PBE0": 2.77, "DD-RSH-CAM": 3.56, "G₀W₀ on r²SCAN": 2.35}, "valence edge against a reference at the O atoms, in eV": {"r²SCAN": -10.35, "TASK": -10.85, "HSE06": -11.15, "HISS": -12.17, "DD-PBE0": -11.56, "DD-RSH-CAM": -12.39}, "conduction edge against a reference at the O atoms, in eV": {"r²SCAN": -9.31, "TASK": -8.93, "HSE06": -9.07, "HISS": -9.19, "DD-PBE0": -8.79, "DD-RSH-CAM": -8.83}, "electron's effective mass, in m₀": {"r²SCAN": 0.2, "TASK": 0.249, "HSE06": 0.223}, "optical permittivity ε∞": {"r²SCAN": 4.4, "DD-PBE0": 3.99}, "ions' part of the static permittivity": {"r²SCAN": 9.5}, "density, in g/cm³": {"r²SCAN": 6.56}, "mean In–O bond, in Å": {"r²SCAN": 2.18}, "mean Ga–O bond, in Å": {"r²SCAN": 1.864}, "mean Zn–O bond, in Å": {"r²SCAN": 2.036}, "mean number of bonds of In": {"r²SCAN": 5.52}, "mean number of bonds of Ga": {"r²SCAN": 4.17}, "mean number of bonds of Zn": {"r²SCAN": 4.33}, "mean number of bonds of O": {"r²SCAN": 3.64}}, "ageing_in_r²SCAN": {"trials": 391, "of_which_lowered_the_cell": 1, "lower_forms_taken": 1, "each_cell's_fall_in_energy_eV": [0.22], "like_trials_afterwards_at_random_sites": 24, "falls_of_over_0.04_eV_in_those": []}, "note_on_the_runs": "A run of the ageing, or of its test, holds dozens to hundreds of relaxations, of which only the longest gives the steps and atoms below. A figure in a warning there is one run's.", "run_times": ["anneals by molecular dynamics, and relaxations with a learned potential, and not DFT, 3 runs (177 atoms): 134 to 1,159 s each on one shared H100.", "r²SCAN relaxation of the atoms and the volume, in our DFT code, 2 runs (177 atoms): 11 s each on one H200.", "r²SCAN relaxations that age the cell, in our DFT code, 2 runs (176 atoms): 296 to 1,211 s each on one H200.", "permittivities by perturbation theory, in r²SCAN and then DD-PBE0, in our DFT code (177 atoms): 201 s on one H200.", "single points in r²SCAN, TASK, HSE06, HISS, DD-PBE0, DD-RSH-CAM, with the search for lower states, in our DFT code (177 atoms): 203 s on one H200.", "G₀W₀ on r²SCAN, in our DFT code (177 atoms): 47 s on one H200.", "effective masses by perturbation theory, in r²SCAN, TASK and HSE06, in our DFT code (177 atoms): 26 s on one H200.", "r²SCAN relaxations that test the cell's ageing, in our DFT code (176 atoms): 86 s on one H200."]}